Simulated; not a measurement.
{"formula": "Rb4CaBr6", "space_group": "R-3c", "property": "band gap under pressure", "method": {"name": "r²SCAN+rVV10, from cells of slightly less and more volume with the shape and atoms relaxed, at 0 K", "program": "dft", "known_error": "In our tests of r²SCAN on nine mostly stiff crystals without moments, the gap's dE/d ln V was on average 1.0 eV from the measured one and its dE/dP 7 meV per GPa, though a soft crystal's error per GPa can be many times that."}, "notes": ["The remaining notes are on the crystal's structure and ground state.", "The gap of a halide in r²SCAN+rVV10 is typically 25 to 35% too narrow, by our tests."], "values": {"gap_slope_with_pressure_meV_per_GPa": 150, "gap_slope_with_log_volume_eV": -2.41, "least_direct_gap_slope_with_log_volume_eV": -2.38, "hydrostatic_bulk_modulus_GPa": 16.0}, "structure": {"cell": {"a": 13.056, "c": 16.322}, "sites": [["Rb", "6a", 0, 0, 0.25], ["Rb", "18e", 0.3762, 0, 0.25], ["Ca", "6b", 0, 0, 0], ["Br", "36f", 0.0306, 0.1936, 0.3975]], "relaxed_in": "r²SCAN+rVV10", "starting_structure": "a calculated one from the Materials Cloud three-dimensional crystals database, as copied in the data set Massive Atomic Diversity"}, "ground_state": {"method": "r²SCAN+rVV10", "program": "dft", "energy_above_hull_meV_per_atom": 0, "band_gap_eV": 4.91, "magnetic_order": "none"}, "notes_on_the_results": {"notes": ["With 2% less and more volume (steps of 0.02 in ln V), and the shape and atoms relaxed, the pressure changes by +0.34 and −0.30 GPa, which is a bulk modulus of 16.0 GPa. Each 1% of volume changes a by 0.37% and c by 0.27%.", "The r²SCAN+rVV10 gap changes by +48 meV when squeezed and by −48 meV when stretched, so dE/d ln V is −2.41 eV and dE/dP is 150.4 meV per GPa.", "The least direct gap changes by +48 meV when squeezed and by −47 meV when stretched, so its dE/d ln V is −2.38 eV and its dE/dP is 148.8 meV per GPa."]}, "run_times": {"this_property": ["r²SCAN+rVV10 relaxation in a fixed cell, 5 runs (22 atoms, 54 k-points): from 11 s (1 step) to 20 s (3 steps) on 16 vCPUs (AMD EPYC), summing to 72 s.", "r²SCAN+rVV10 single point with band energies, 3 runs (22 atoms, 3×3×3 k-mesh): from 6 s (bands at 8 k-points) to 11 s (bands at 24 k-points) on 16 vCPUs (AMD EPYC), summing to 25 s.", "Together these used 26 vCPU-minutes."]}}